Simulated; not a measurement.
{"formula": "Zn2MnO3", "space_group": "Cc", "property": "altermagnetism and spin splitting", "method": {"name": "r²SCAN+U (U = 1.7 eV on Mn)", "program": "dft", "known_error": "Its classing of a given order agreed with a second analysis for all 137 antiferromagnets in our tests, and r²SCAN overstated the largest splitting by 40% in the one metal that we set against photoemission (Yang et al., arXiv:2405.12575)."}, "notes": ["These values belong to the calculated collinear order, which may well not be the real one, and another order would have others.", "The remaining notes are on the crystal's structure and ground state.", "In our tests on oxides of divalent Mn or Ni, the gap in r²SCAN with a U was mostly too narrow, by up to 1.8 eV.", "r²SCAN+U can choose the wrong magnetic order, or give one to a crystal that really has none."], "caution": "Some of these results are doubtful; see the notes after them.", "structure": {"cell": {"a": 5.656, "b": 9.817, "c": 5.626, "beta": 109.21}, "sites": [["Zn", "4a", 0.0001, 0.0839, -0.0004], ["Zn", "4a", 0, 0.247, 0.5], ["Mn", "4a", 0.0005, 0.4172, 0.9979], ["O", "4a", 0.115, 0.0819, 0.371], ["O", "4a", 0.13, 0.2447, 0.8721], ["O", "4a", 0.1317, 0.4099, 0.3817]], "relaxed_in": "r²SCAN+U (U = 1.7 eV on Mn)", "starting_structure": "a calculated one from the Alexandria database"}, "values": {"is_altermagnet": true, "largest_spin_moment_within_a_sphere_μB": 4.01, "wave_type": "d", "mean_splitting_in_the_top_1_eV_of_filled_states_eV": 0.015, "mean_splitting_in_the_bottom_1_eV_of_empty_states_eV": 0.008, "largest_splitting_in_those_filled_states_eV": 0.082, "is_clearly_below_other_sorts_of_order": false, "best_other_order_less_best_altermagnet_meV_per_magnetic_atom": 0.6}, "ground_state": {"method": "r²SCAN+U", "program": "dft", "energy_above_hull_meV_per_atom": 19, "magnetic_order": "antiferromagnetic"}, "notes_on_the_results": {"notes": ["In the calculated order, spins are opposed in all of the Mn–Mn pairs at 3.25 Å and in all at 4.63 Å. The real crystal's pattern can be another.", "It is an altermagnet, of d-wave type. No translation or inversion takes one spin's atoms to the other's, but a glide reflection does. So the two spins' bands are split, with a sign that changes across two surfaces through Γ. Of the orders that were searched, the best that isn't an altermagnet lies within 1 meV per Mn of it, which is too close to rank. That compares the best order of each sort on the structure and k-points of the search's rougher runs, and so leaves out what each gains by relaxing. An order that alternates from cell to cell is no altermagnet. For each of the 5 distinct ways to double the cell, the one that is most like this order was also run, with no atom moved from this order's own relaxed structure. The lowest of those, which alternates across the (110) planes, lies within 1 meV per Mn of it, which is too close to rank. The energy that is given for the best other order counts the lowest of the doubled cells too.", "The splittings leave out spin–orbit coupling, and are between each band and the same band of the other spin at its k-point. A mean splitting is over a mesh of 1,009 k-points that is skewed to keep off the planes where symmetry allows no splitting. The largest splitting found in the top 1 eV of the filled states is 0.082 eV, between −0.71 and −0.62 eV from the valence top, at a point near k = (0.12, 0.58, 0.25). Bands are paired in order of energy, which understates a splitting where they cross. Here k is in the reciprocal axes of the conventional cell."]}, "run_times": {"this_property": ["r²SCAN+U single point with band energies (12 atoms, 294 k-points, bands at 504 k-points, spin-polarised): 55 s on 16 vCPUs (AMD EPYC).", "r²SCAN+U single point, 6 runs (spin-polarised): from 21 s (12 atoms, 192 k-points) to 46 s (24 atoms, 96 k-points) on 16 vCPUs (AMD EPYC), summing to 2.9 min.", "Together these used 60 vCPU-minutes."]}}